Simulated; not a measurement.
{"formula": "Mg2CrSbO6", "space_group": "P2_1/m", "property": "electric field gradients and quadrupole couplings", "method": {"name": "r²SCAN+U (U = 1 eV on Cr)", "program": "dft", "known_error": "In our tests on 74 crystals, none a known magnet or with a U, 83 quadrupole couplings lay typically 10% from the measured ones, but small ones can be far off, and in four salts with nearly degenerate d orbitals Fe's Mössbauer splittings were mostly 1.6 to 3 times too large."}, "notes": ["The gradients are for atoms at rest. Vzz is the tensor's principal value of largest size. A coupling is the size of eQVzz/h, for the isotope's tabulated quadrupole moment Q (Stone, IAEA, INDC(NDS)-0833, 2021). A site's number counts its element's sites in the structure's order.", "Spin–orbit coupling is left out, which can move the gradients at and beside Sb. In our tests it moved some heavy elements' by next to nothing, and Bi's in Bi₂Se₃ by over half.", "The gradients are those of the magnetic state, whose order, uneven filling of the orbitals or slight distortion can give a site a gradient or an asymmetry that the structure's symmetry forbids. Where it makes a site's atoms differ, the largest is given. An NQR line leaves out the hyperfine field of that order, which would split it.", "The remaining notes are on the crystal's structure and ground state.", "In our tests on oxides, the gap in r²SCAN with a U missed measured ones by 0.5 eV on average, and was about as often too wide as too narrow.", "r²SCAN+U can choose the wrong magnetic order, or give one to a crystal that really has none."], "caution": "The crystal's structure or ground state is in some doubt; see the notes after the results.", "structure": {"cell": {"a": 5.098, "b": 7.53, "c": 5.301, "beta": 90.35}, "sites": [["Mg", "2e", 0.0186, 0.25, 0.5722], ["Mg", "2e", 0.5006, 0.25, 0.0398], ["Cr", "2a", 0, 0, 0], ["Sb", "2d", 0.5, 0, 0.5], ["O", "2e", 0.6373, 0.25, 0.4308], ["O", "2e", 0.8746, 0.25, 0.9313], ["O", "4f", 0.1829, 0.0696, 0.3184], ["O", "4f", 0.3226, 0.0695, 0.8105]], "relaxed_in": "r²SCAN+U (U = 1 eV on Cr)", "starting_structure": "a calculated one from the Alexandria database"}, "values": {"sites": {"Mg1": {"Vzz_1e21_V_per_m2": -2.44, "asymmetry": 0.18, "isotope": "25Mg", "quadrupole_coupling_size_MHz": 11.7, "highest_NQR_line_MHz": 3.5}, "Mg2": {"Vzz_1e21_V_per_m2": -1.61, "asymmetry": 0.36, "isotope": "25Mg", "quadrupole_coupling_size_MHz": 7.76, "highest_NQR_line_MHz": 2.27}, "Cr": {"Vzz_1e21_V_per_m2": -2.02, "asymmetry": 0.44, "isotope": "53Cr", "quadrupole_coupling_size_MHz": 7.33, "highest_NQR_line_MHz": 3.78}, "Sb": {"Vzz_1e21_V_per_m2": 15.8, "asymmetry": 0.27, "Vzz_axis": "towards a neighbouring O", "isotope": "121Sb", "quadrupole_coupling_size_MHz": 207, "highest_NQR_line_MHz": 61.2}, "O1": {"Vzz_1e21_V_per_m2": 8.73, "asymmetry": 0.21, "isotope": "17O", "quadrupole_coupling_size_MHz": 5.4, "highest_NQR_line_MHz": 1.61}, "O2": {"Vzz_1e21_V_per_m2": 5.57, "asymmetry": 0.29, "isotope": "17O", "quadrupole_coupling_size_MHz": 3.45, "highest_NQR_line_MHz": 1.02}, "O3": {"Vzz_1e21_V_per_m2": 9.14, "asymmetry": 0.32, "isotope": "17O", "quadrupole_coupling_size_MHz": 5.66, "highest_NQR_line_MHz": 1.66}, "O4": {"Vzz_1e21_V_per_m2": 9.1, "asymmetry": 0.24, "isotope": "17O", "quadrupole_coupling_size_MHz": 5.63, "highest_NQR_line_MHz": 1.67}}}, "ground_state": {"method": "r²SCAN+U", "program": "dft", "energy_above_hull_meV_per_atom": 92, "magnetic_order": "ferromagnetic", "kind_of_order_is_decided_in_this_method": false}, "notes_on_the_results": {"notes": ["By Löwdin's projections, Sb's p orbital along the axis of Vzz holds 0.61 electrons, and the two across it 0.62 each on average. These counts move charge from anions to cations, so they compare only between sites with like neighbours, and to about 0.03 electron. In our tests an imbalance of under 0.2 electron followed the gradient poorly.", "The remaining notes are on the crystal's structure and ground state.", "The magnetic order is undecided, since the lowest states are too close to rank with confidence."]}, "run_times": {"this_property": ["r²SCAN+U single point with electric field gradients (20 atoms, 256 k-points, spin-polarised): 29 s on 16 vCPUs (AMD EPYC).", "r²SCAN+U single point (20 atoms, 256 k-points, spin-polarised): 36 s on 16 vCPUs (AMD EPYC).", "Together these used 17 vCPU-minutes."]}}